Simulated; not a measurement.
{"formula": "CaCu3O4", "space_group": "Pm-3n", "property": "surface energy and band edges", "of": {"face": "(1 0 0)", "termination": "half a plane of CaCu2, with CuO4 at 1.39 Å beneath it as cut"}, "method": {"name": "r²SCAN on a slab, with HSE06 for the band edges that are marked so", "program": "dft", "known_error": "Magnets with a gap are untested, and on ten faces of other crystals ionisation energies were on average 0.8 eV too low in r²SCAN and 0.4 eV off in HSE06, and up to 1.7 and 1.1 too low."}, "notes": ["The band edges given are the crystal's own.", "The surface stress is rough: in our test on one face of a metal, it went from 0.8 to 1.9 N/m with the mesh and the thickness.", "The moments are sizes, for each element's outermost atoms, however deep those lie. Each is within a sphere whose radius is about 0.4 of its atom's shortest bond, so a change in that bond at the face changes the value by that alone.", "The cut leaves half of one plane on each side, and a face that ends in a whole plane can have very different values.", "The slab's atoms weren't shaken in DFT, so any distortion that orders the orbitals at the face may have been missed. In our tests with a U on six faces whose ions have a choice of orbitals, shaking lowered two surface energies, by 12 and 23%.", "The slab is bare and stoichiometric. A learned potential (PET-OMat) chose its cut and starting positions, from which r²SCAN relaxed it, with its middle held. A reconstruction may have been missed.", "The remaining notes are on the crystal's structure and ground state.", "r²SCAN can choose the wrong magnetic order, or give one to a crystal that really has none."], "caution": "Some of these results are doubtful; see the notes after them.", "structure": {"cell": {"a": 5.544}, "sites": [["Ca", "2a", 0, 0, 0], ["Cu", "6c", 0.25, 0, 0.5], ["O", "8e", 0.25, 0.25, 0.25]], "relaxed_in": "r²SCAN", "starting_structure": "a calculated one from the Materials Project", "slab": {"atoms": 96, "thickness_A": 16.7, "surface_cell": {"a": 7.83, "b": 7.83, "gamma": 90.0}}}, "values": {"surface_energy_J_per_m2": 1.41, "ionisation_energy_eV": 2.98, "electron_affinity_eV": 2.78, "ionisation_energy_hse06_eV": 3.68, "electron_affinity_hse06_eV": 1.28, "work_function_eV": 2.97, "gap_at_face_eV": 0.0, "tensile_surface_stress_averaged_over_directions_N_per_m": 1.0, "outer_atoms_move_out_from_slab_middle_A": {"Ca": -0.13, "Cu": -0.92}, "moment_within_spheres_of_topmost_atoms_μB": {"Cu": 0.41}, "their_moment_within_spheres_in_the_crystal_μB": {"Cu": 0.51}}, "ground_state": {"method": "r²SCAN", "program": "dft", "energy_above_hull_meV_per_atom": 0, "magnetic_order": "antiferromagnetic"}, "notes_on_the_results": {"notes": ["Relaxing forms new Cu–O bonds of 1.93 Å in place of severed ones.", "It moves Cu atoms by up to 1.7 Å, so the values are of a face that has rearranged, and may no longer end as it was cut.", "The slab was started in the crystal's magnetic order, and no other was tried, but the spins of some Cu atoms near a face turned over.", "The slab has no gap. That may be because its faces have states of their own, but also because its d or f electrons have filled other orbitals than in the crystal, so all its values are doubtful.", "HSE06 was run on a mesh that is coarse for a slab with no gap, so its band edges are less sure.", "HSE06 changes the step in potential across the face by 0.4 eV, far more than usual, so its band edges are less sure.", "The cut breaks 13.0 Ca–O (2.39 to 2.41 Å) and 13.0 Cu–O (1.96 Å) bonds per nm², besides 9.8 Cu–Cu (2.74 to 2.80 Å) contacts, for the two new faces together.", "The remaining notes are on the crystal's structure and ground state.", "In its magnetic order, a distortion strains the crystal by up to 0.2% and shifts atoms by up to 0.03 Å, which is averaged out in the structure that is given.", "Without a U, the gap in r²SCAN of a compound with moments on an open d shell can be several times too narrow."]}, "run_times": {"this_property": ["The learned potential PET-OMat, first guess at the structure, which DFT may not use (32 atoms): 10 s on 4 vCPUs (Intel Xeon).", "The learned potential PET-OMat, screening and relaxations of candidate slabs, 6 runs: from 9 s (at most 96 atoms) to 4.1 min (at most 96 atoms, 4 faces) on 16 vCPUs, summing to 11 min.", "r²SCAN single point, 14 runs (spin-polarised): from 20 s (32 atoms, 132 k-points) to 30 min (192 atoms, 28 k-points, cell with vacuum) on 16 vCPUs, summing to 2.3 h.", "r²SCAN single point, 2 runs (192 atoms, 28 k-points, spin-polarised, cell with vacuum): 38 min each on 32 vCPUs (Intel Xeon).", "r²SCAN relaxation in a fixed cell, 10 runs (spin-polarised, cell with vacuum): from 90 s (64 atoms, 9 k-points, 4 steps) to 17 min (128 atoms, 15 k-points, 5 steps) on 16 vCPUs, summing to 57 min.", "r²SCAN relaxation in a fixed cell, 2 runs (15 k-points, spin-polarised, cell with vacuum, 5 steps): 13 min (128 atoms) and 13 min (192 atoms) on 32 vCPUs (Intel Xeon).", "r²SCAN single point with band energies (192 atoms, 28 k-points, bands at 17 k-points, spin-polarised, cell with vacuum): 32 min on 32 vCPUs (Intel Xeon).", "r²SCAN single point with band energies, 4 runs (spin-polarised): from 5 s (32 atoms, 36 k-points, bands at 1 k-point) to 17 min (96 atoms, 70 k-points, bands at 29 k-points, cell with vacuum) on 16 vCPUs, summing to 35 min.", "HSE06 single point with band energies (32 atoms, 36 k-points, bands at 4 k-points, spin-polarised): 96 s on 32 vCPUs (Intel Xeon).", "HSE06 single point, 2 runs (64 atoms, spin-polarised, cell with vacuum): 9.2 min (12 k-points) and 16 min (9 k-points) on 16 vCPUs.", "Together these used 144 vCPU-hours.", "These runs were for 4 cuts of its faces together."]}}